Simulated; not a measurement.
{"formula": "Zr6PtSn", "space_group": "Pm-3", "property": "Mössbauer parameters", "of": {"nucleus": "119Sn"}, "method": {"name": "r²SCAN", "program": "dft", "known_error": "In our tests its isomer shifts missed 27 measured ones by 0.12 mm/s on average, and its splittings were typically a quarter off, and too large for tin(II)."}, "notes": ["The parameters are for atoms at rest. Velocities are for the γ ray of 23.87 keV.", "The isomer shift is against CaSnO₃ or SnO₂, from the density at the nucleus by a straight line that is fitted to the measured shifts of 27 sites. How well it ranks similar crystals hasn't been tested.", "The values leave out spin–orbit coupling."], "structure": {"cell": {"a": 5.527}, "sites": [["Zr", "6f", 0.2418, 0, 0.5], ["Pt", "1a", 0, 0, 0], ["Sn", "1b", 0.5, 0.5, 0.5]], "relaxed_in": "r²SCAN", "starting_structure": "a calculated one from the Alexandria database"}, "values": {"sites": {"Sn": {"isomer_shift_mm_per_s": 1.55, "quadrupole_splitting_mm_per_s": 0}}}, "ground_state": {"method": "r²SCAN", "program": "dft", "energy_above_hull_meV_per_atom": 22, "magnetic_order": "none"}, "notes_on_the_results": {"notes": ["By Löwdin's projections, Sn's valence shell holds 1.30 s and 3.19 p electrons. These counts move charge from anions to cations, so they compare only between sites with like neighbours, and to about 0.03 electron. In a few test crystals an s electron was worth about +3.6 mm/s of shift, and a p electron −0.4."]}, "run_times": {"this_property": ["r²SCAN single point with electric field gradients (8 atoms, 2,662 k-points): 9 s on 16 vCPUs (AMD EPYC).", "r²SCAN single point with electric field gradients (8 atoms, 1,024 k-points): 15 s on 4 vCPUs (AMD EPYC).", "r²SCAN single point (8 atoms, 9×9×9 k-mesh): 16 s on 4 vCPUs (AMD EPYC).", "Together these used 4.5 vCPU-minutes."]}}